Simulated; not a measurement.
{"formula": "GeSi", "space_group": "F-43m", "property": "point defect", "of": {"defect": "interstitial Ar"}, "method": {"name": "HSE06 supercell at one k-point, with the atoms relaxed from where r²SCAN left them after a search in PBEsol, and corrected for its size, with r²SCAN's changes of energy in a larger supercell of 128 atoms", "program": "VASP 6.6.1, with our DFT code for the band gap and the permittivities, and pydefect 0.10.1 for the correction", "known_error": "This sort of defect wasn't checked systematically, but donors' levels deeper than 0.1 eV were 0.3 eV from measured ones on average, and anion vacancies' 0.5 eV; those tests had no larger supercell and no relaxation in the hybrid. This method failed a later check on impurities of many sorts, though it would have passed without the cases in Ge. It missed 11 of 52 measured levels, and we allowed at most a fifth. With each missed one put at a band edge, it was off by 17% of the gap on average, and a guess of mid-gap by 24%. That leaves out 54 more, which it hadn't settled or hadn't been run for. Of the 33 in hosts other than Ge it missed 2, and was off by 9%, against that guess's 24%."}, "notes": ["Charges from +2 to −2 were calculated, in a supercell of 54 atoms whose images lie 11.8 Å apart. There, at one mean-value k-point, away from Γ, VASP relaxed eleven defect structures with PBEsol, and then, with r²SCAN, the best at each charge that the defect held. A relaxation stops, often at its first step in the second functional, once it is predicted to gain under 4 meV more in the first or 8 meV in the second, and that gain is counted. One that runs out of steps may have up to 50 meV left. The size correction (after Kumagai and Oba) uses a static permittivity of 13.0.", "Only its likeliest places were calculated, so a lower one may have been missed. Only the nearest neighbours are listed, so longer bonds may be left out."], "caution": "Some of these results are doubtful; see the notes after them.", "structure": {"cell": {"a": 5.545}, "sites": [["Ge", "4a", 0, 0, 0], ["Si", "4c", 0.25, 0.25, 0.25]], "relaxed_in": "r²SCAN", "starting_structure": "a calculated one from the Materials Project"}, "values": {"host_band_gap_eV": 1.1, "stable_charges": [0], "transition_levels": []}, "ground_state": {"method": "r²SCAN", "program": "our DFT code", "energy_above_hull_meV_per_atom": 13, "magnetic_order": "none"}, "notes_on_the_results": {"notes": ["VASP then relaxed the perfect cell and one of the defect's structures in HSE06, on the same lattice. The perfect cell's atoms hardly moved. The valence-band top is the perfect cell's highest level, moved by r²SCAN's step from its k-point to the true top, and the gap of 1.1 eV is HSE06's by our DFT code.", "With r²SCAN, VASP also relaxed the states that are stable or nearly so in a larger supercell, of 128 atoms whose images lie 15.7 Å apart, and corrected them likewise. That changed their energies by −0.11 eV at 0. HSE06 wasn't run in that cell, and its energies at those charges are given the same changes.", "The defect is neutral at every Fermi level, with no level found in the gap. No positive state was found to be stable in the gap. No negative state was found to be stable in the gap.", "Counting from the valence-band top, the study from r²SCAN's energies, in the same gap, has no level in the gap.", "At a charge of 0, it has 4 Si at 2.55 Å and 6 Ge at 2.85 Å.", "The defect's own relaxation in HSE06 gained 0.00 eV at 0.", "Another form of this crystal is 5 meV per atom lower, so this one may be unstable to a distortion that this supercell can't hold.", "The functionals r²SCAN, HSE06 and DD-RSH-CAM agree that this defect stays neutral, with no donor or acceptor level. These results aren't independent: each hybrid starts from r²SCAN's structures and spins and tries no other charge, and r²SCAN takes HSE06's band edges.", "Across a series of dopants between the atoms in this crystal, r²SCAN and HSE06 agree on the trend of the levels that both give as values. Among 7 dopants, 25 pairs of those levels have the same charges and lie at least 5% of the gap apart in some functional, and both put 25 of these pairs in the same order. That leaves out any level that one of them doesn't settle, on which they may agree less. On whether a dopant can turn positive, negative, both or neither anywhere in the gap, they agree for 14 of the 14 whose stable charges both give. DD-RSH-CAM has too few of those levels to be compared.", "The remaining notes are on the crystal's structure and ground state.", "At its size, the gap in r²SCAN is typically 20 to 40% too narrow, by our tests, and can be under half the real one."]}, "run_times": {"this_property": ["Our DFT code, r²SCAN single point (2 atoms, 6×6×6 k-mesh): 2 s on 4 vCPUs (AMD EPYC 9R05).", "Our DFT code, HSE06 single point with band energies (2 atoms, 7×7×7 k-mesh, bands at 3 k-points): 6 s on 16 vCPUs (AMD EPYC).", "Our DFT code, r²SCAN single point with band energies (2 atoms, 432 k-points, bands at 4 k-points): 3 s on 4 vCPUs (Intel Xeon 6975P-C).", "Our DFT code, r²SCAN DFPT Γ-point phonons, permittivity and Born charges with their ground state (2 atoms, 7×7×7 k-mesh, 10×10×10 k-mesh for the density and further k-points of its own for the field's response): 12 s on 4 vCPUs (Intel Xeon 6975P-C).", "pydefect, finite-size charge corrections, 8 runs: 2 to 3 s each on 4 vCPUs, summing to 17 s.", "Its runs, timed or not, include those on the perfect crystal, and the semilocal search for the defect's structures."]}}